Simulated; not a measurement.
{"formula": "Ba2CuTeO6", "space_group": "C2/m", "property": "relaxed structure and ground state", "method": {"name": "vdW-DF-cx", "program": "VASP 6.6.1", "in_general": "The crystal is relaxed with density functional theory in VASP, a plane-wave PAW code, using vdW-DF-cx, a nonlocal van der Waals functional, with spin. DFT starts from a learned potential's guess (PET-MAD or PET-OMat) where that lies near the starting structure, and from the starting structure too where the guess goes far. A few collinear magnetic orders are tried wherever a moment survives, and the relaxation keeps the starting symmetry unless such an order lowers it. All this is at 0 K, for perfectly ordered crystals, without zero-point energy, spin–orbit coupling or a Hubbard U. VASP gives the energies, forces and stresses, and our own optimiser moves the atoms and the cell, with the stress corrected for the finite cutoff."}, "caution": "Some of these results are doubtful; see the notes after them.", "values": {"volume_Å3_per_atom": 14.08, "density_g_per_cm3": 6.62, "formation_energy_eV_per_atom": -1.917, "band_gap_eV": 0.48, "least_direct_gap_eV": 0.51, "magnetic_order": "antiferromagnetic", "net_spin_moment_μB_per_formula_unit": 0.0, "largest_atomic_spin_moment_μB": 0.52}, "structure": {"cell": {"a": 10.2, "b": 5.694, "c": 10.211, "beta": 108.19}, "sites": [["Ba", "4i", 0.1306, 0, 0.3718], ["Ba", "4i", 0.2775, 0, 0.8514], ["Cu", "4i", 0.4129, 0, 0.2168], ["Te", "2a", 0, 0, 0], ["Te", "2d", 0, 0.5, 0.5], ["O", "4i", 0.1977, 0, 0.0943], ["O", "4i", 0.3598, 0, 0.5909], ["O", "8j", 0.0193, 0.2422, 0.8703], ["O", "8j", 0.1048, 0.2683, 0.635]], "relaxed_in": "vdW-DF-cx", "starting_structure": "a calculated one from the Open Quantum Materials Database", "before_relaxation": {"space_group": "C2/m", "cell": {"a": 10.242, "b": 5.714, "c": 10.159, "beta": 108.12}, "sites": [["Ba", "4i", 0.1287, 0, 0.3735], ["Ba", "4i", 0.2848, 0, 0.8555], ["Cu", "4i", 0.4066, 0, 0.2169], ["Te", "2a", 0, 0, 0], ["Te", "2d", 0, 0.5, 0.5], ["O", "4i", 0.1859, 0, 0.1251], ["O", "4i", 0.3626, 0, 0.5949], ["O", "8j", 0.0502, 0.2431, 0.8876], ["O", "8j", 0.1046, 0.2678, 0.6326]]}}, "notes_on_the_results": {"notes": ["Relaxed Ba₂CuTeO₆: space group C2/m, 20 atoms in the primitive cell, 14.08 Å³ per atom, 6.62 g/cm³", "Neighbours: Ba1 has 12 O at 2.68 to 3.17 Å [BaO₁₂ anticuboctahedron]. Ba2 has 12 O at 2.81 to 3.29 Å [BaO₁₂ cuboctahedron]. Cu has 6 O (5 at 1.95 to 2.16 and 1 at 2.53 Å) [CuO₆ octahedron, uneven bonds, angles 72 to 100°]. Te1 and Te2 have 6 O at 1.93 to 1.97 Å [TeO₆ octahedron, angles 84 to 96°]. O1, O3 and O4 have 1 Te at 1.94 to 1.97 Å, 1 Cu at 1.95 to 2.16 Å (Te–O–Cu 86 to 175°) and 4 Ba at 2.81 to 3.29 Å. O2 has 1 Te at 1.93 Å, 1 Cu at 2.53 Å and 4 Ba (1 at 2.68, 2 at 2.87 and 1 at 3.03 Å). The shortest Cu–Te distance is 2.75 Å, Ba–Cu 3.39 Å, Ba–Te 3.56 Å and Ba–Ba 3.94 Å.", "DFT ends in this structure both from the starting structure and from a learned potential's guess.", "Formation energy: −1.917 eV per atom, from bcc Ba (space group Im-3m), fcc Cu (space group Fm-3m), trigonal Te (space group P3_121) and O₂ molecules.", "Magnetism: antiferromagnetic, with no net moment. Spins are opposed in all of the Cu–Cu pairs at 5.26 Å and in half at 5.44 Å. The moments within atomic spheres, whose radii are about 0.4 of each atom's shortest bond and so grow with it, are Cu ±0.52, O3 ±0.04, O4 ±0.10 μB.", "This is the lowest state found from 13 collinear starts. On the structure relaxed from parallel spins, rougher runs with fewer k-points give the states these energies in meV per Cu, by the share of Cu–Cu pairs that are opposed: none at 5.27 Å, half at 5.40 Å and all at 5.48 Å, −8.3; this order (all at 5.27 Å, half at 5.40 Å and all at 5.48 Å), −7.0; none at 5.27 Å, none at 5.40 Å and all at 5.48 Å, −5.9; all at 5.27 Å, all at 5.40 Å and all at 5.48 Å, −2.9; parallel, 0. With each relaxed and with the full k-points, this state lies 12.4 meV per Cu below parallel spins. The order that is lowest in the list ends 0.4 meV per Cu above this one. The list leaves out further states, from −2.6 up.", "This order shifts atoms by up to 0.01 Å, which is averaged out in the structure above.", "Band gap (vdW-DF-cx): 0.48 eV, indirect. The least direct gap is 0.51 eV. That is in the zone of the magnetic cell, which is twice as large as the crystal's primitive cell and folds its bands."]}, "run_times": {"this_calculation": ["VASP, vdW-DF-cx single point, 22 runs: from 52 s (20 atoms, 32 k-points, light settings) to 29 min (40 atoms, 60 k-points, spin-polarised) on 32 vCPUs (AMD EPYC), summing to 2.3 h.", "The learned potential PET-OMat, finite-difference Hessian to precondition DFT's relaxation, 5 runs: from 13 s (20 atoms) to 15 s (40 atoms) on 4 vCPUs, summing to 70 s.", "VASP, vdW-DF-cx relaxation, 5 runs (spin-polarised): from 4.4 min (20 atoms, 24 k-points, 3 steps) to 37 min (20 atoms, 72 k-points, 19 steps) on 32 vCPUs, summing to 1.7 h.", "VASP, vdW-DF-cx single point with band energies (40 atoms, 60 k-points, bands at 275 k-points, spin-polarised): 2.2 h on 32 vCPUs (AMD EPYC).", "Together these used 196 vCPU-hours."]}}